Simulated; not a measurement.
{"formula": "WMo", "space_group": "Pm-3m", "property": "Bader charges", "method": {"name": "r²SCAN, with Bader's analysis of the density", "program": "our DFT code", "known_error": "In our tests on over 100 crystals, our DFT code's and VASP's mean charges of an element differed by 0.01 e in the median, and by about 0.3 e at most, in perchlorates, where our DFT code's match a calculation with all the electrons."}, "notes": ["A Bader charge is not an oxidation state: in a salt it's usually smaller, and in an alloy it also counts how the atoms share the space.", "Our own script averages the atoms' charges, and gives any maximum of the density on a bond between two like atoms of a non-metal or metalloid to those atoms.", "Electrons between the atoms, as in an electride, count as an atom's unless the density has a maximum there.", "The values leave out spin–orbit coupling."], "structure": {"cell": {"a": 3.159}, "sites": [["W", "1a", 0, 0, 0], ["Mo", "1b", 0.5, 0.5, 0.5]], "relaxed_in": "r²SCAN", "starting_structure": "a calculated one from the Open Quantum Materials Database"}, "values": {"mean_charges_e": {"W": -0.06, "Mo": 0.06}, "mean_basin_volumes_Å3": {"W": 16.5, "Mo": 15.0}}, "ground_state": {"method": "r²SCAN", "program": "our DFT code", "energy_above_hull_meV_per_atom": 0, "magnetic_order": "none"}, "run_times": {"this_property": ["Our DFT code, r²SCAN single point with Bader charges (2 atoms, 6,912 k-points): 6 s on 4 vCPUs (AMD EPYC)."]}}